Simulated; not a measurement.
{"reaction": "W(CO)5(PMe3) → W(CO)4(PMe3) + CO", "what": "Loss of CO from pentacarbonyl(trimethylphosphine)tungsten as a neutral molecule, in the gas", "ligands": {"CO": "carbonyl", "PMe3": "trimethylphosphine"}, "about": "Each species is calculated as one uncharged molecule in vacuum, in its lowest form found, whatever its form in a real solid, liquid or vapour. Molecules are chosen to fill series, and some have never been made.", "series": ["Loss of CO from M(CO)5(PMe3) as a neutral molecule, in the gas", "Loss of CO from W(CO)5Z (Z neutral) as a neutral molecule, in the gas"], "method": {"program": "The DFT code, in Gaussian basis sets, with all electrons and scalar relativity (X2C).", "structures": "Shapes, conformers and spins were searched with the learned potential OrbMol-v2. The lowest few of each spin were then relaxed in PBE0-D3(BJ), which also gave the harmonic vibrations. That used x2c-TZVPPall on C and H, and the energies' basis on other atoms.", "energies": "Single points on those structures, each with a search for lower electronic states, in x2c-TZVPPall (quadruple zeta from K on) with added diffuse functions, and with no counterpoise correction. Open shells are unrestricted, and so is a singlet where that lowers it. Each species has the spin that is lowest in ωB97M-V, which is the main method. ωB97M(2) is a double hybrid. Its second-order term can fail badly for a partly filled d shell, above all in the first row.", "CCSD(T)": "On restricted Hartree–Fock orbitals, in x2c-TZVPPall, plus MP2's change on going to x2c-QZVPPall with added diffuse functions. Hf to Hg instead have cc-pwCVTZ-PP and cc-pwCVQZ-PP, with core potentials. The valence is correlated, with any shells just under it, and the rest is frozen. It isn't extrapolated to a complete basis.", "thermal_terms": "An ideal gas at 1 bar, of rigid rotors with PBE0-D3(BJ)'s unscaled harmonic vibrations. The entropy of modes under about 100 cm⁻¹ is damped by Grimme's formula. Only one conformer counts, so entropies and free energies of floppy molecules are rough. All the methods share these terms, and the spin–orbit shift.", "charges_and_bond_orders": "Intrinsic charges and spin populations come from the DFT code's own form of intrinsic atomic orbitals, and bond orders are Wiberg–Mayer indices in similar orbitals.", "spin_orbit_coupling": "Its shift is that of self-consistent two-component PBE0, in a triple-zeta basis with spin–orbit core potentials on heavy atoms. A light degenerate radical has its first-order lowering instead, and a free F, Cl or Br atom has its hydride's shift plus that lowering (an atom's from the DFT code's built-in PBE atom)."}, "check_against_measurements": "On 25 measured binding enthalpies of neutral ligands (mostly CO on transition metals, and amines and ethers on group 13), ωB97M-V is off by a mean of 13 kJ/mol (12%), and misses the marks that were set beforehand. Its changes between like molecules are 52% off, and 23 of the 27 clear ones have the right sign. The other methods' mean errors are PBE0-D3(BJ) 14% (a miss), r²SCAN-D4 17% (a miss), ωB97M(2) 27% (a miss), CCSD(T) 9.9% on 18. CCSD(T)'s leaves out 2 cases with a free Cu atom or opposed spins, withheld by a rule made after this check showed that such values can be far off.", "check_of_the_search": "Of 139 random reactions that were searched again, with 2.5 times the effort and other random starts, 0 of 263 species and 2 of 32 saddles came out over 4 kJ/mol lower. The largest fall in a barrier was 41 kJ/mol (13%). The reaction enthalpies moved by a mean of 0.1 kJ/mol (0.04%). That leaves out 1 whose repeat hadn't ended.", "products_less_reactants": {"enthalpy_at_298_K_kJ_per_mol": {"ωB97M-V": 188.6, "PBE0-D3(BJ)": 205.4, "r²SCAN-D4": 207.4, "ωB97M(2)": 199.0, "CCSD(T)": 186.4}, "agreement": "The 5 values agree on its sign. They span 21 kJ/mol, or 11% of ωB97M-V's.", "its_parts_kJ_per_mol": {"ωB97M-V electronic energy": 196.3, "spin–orbit shift": -1.3, "PBE0-D3(BJ) zero-point energy": -8.9, "heating to 298 K": 2.5}, "PBE0-D3(BJ)_entropy_at_298_K_J_per_mol_K": 154, "ωB97M-V_Gibbs_energy_at_1_bar_kJ_per_mol": {"298 K": 143, "500 K": 110, "700 K": 79}, "D3(BJ)_dispersion's_part_of_PBE0's_value_kJ_per_mol": 13.4}, "the_broken_bond_in_PBE0-D3(BJ)": {"ligand": "CO", "distances_Å": {"W–C": 2.035}, "bond_order": 0.86, "relaxed_force_constant_N_per_m": 254, "ligand's_intrinsic_charge_e": -0.09, "ligand's_Bader_charge_e": -0.32, "electronic_energy_to_part_the_unrelaxed_fragments_kJ_per_mol": 232, "their_relaxation_afterwards_kJ_per_mol": {"the rest": -17, "the ligand": -2}}, "ceilings_on_the_rate": {"method": "A rough ceiling, as no path was searched: the equilibrium constant, times the rate at which the two products would rejoin if every collision of hard spheres 5 Å across did so, and at most kT/h. A barrier to rejoining, a change of spin or the need to line up makes the real rate lower, perhaps by powers of ten. It's the forward rate alone, in the high-pressure limit, so a small molecule at a reactor's pressure can be far slower, and a surface far faster. The rates aren't checked against measurements, and an error of 10 kJ/mol changes one 8-fold at 300 °C. The methods share their entropies, whose error can be tenfold too, and isn't in the spread.", "200 °C": {"log10_of_the_rate_per_s": {"ωB97M-V": -2.8, "PBE0-D3(BJ)": -4.7, "r²SCAN-D4": -4.9, "ωB97M(2)": -3.9, "CCSD(T)": -2.5}, "spread_across_methods_in_powers_of_ten": 2.3, "in_ωB97M-V": {"set_by": "the products' parting", "ΔH_kJ_per_mol": 187, "log10_of_the_prefactor_of_exp(−ΔH/RT)_per_s": 17.9}}, "300 °C": {"log10_of_the_rate_per_s": {"ωB97M-V": 0.8, "PBE0-D3(BJ)": -0.7, "r²SCAN-D4": -0.9, "ωB97M(2)": -0.1, "CCSD(T)": 1.0}, "spread_across_methods_in_powers_of_ten": 1.9, "in_ωB97M-V": {"set_by": "the products' parting", "ΔH_kJ_per_mol": 186, "log10_of_the_prefactor_of_exp(−ΔH/RT)_per_s": 17.8}}, "400 °C": {"log10_of_the_rate_per_s": {"ωB97M-V": 3.4, "PBE0-D3(BJ)": 2.1, "r²SCAN-D4": 1.9, "ωB97M(2)": 2.6, "CCSD(T)": 3.5}, "spread_across_methods_in_powers_of_ten": 1.6, "in_ωB97M-V": {"set_by": "the products' parting", "ΔH_kJ_per_mol": 185, "log10_of_the_prefactor_of_exp(−ΔH/RT)_per_s": 17.8}}}, "species": [{"species": "W(CO)5(PMe3)", "name": "pentacarbonyl(trimethylphosphine)tungsten", "formula": "C8H9O5PW", "spin": "singlet", "spins_tried": ["singlet", "triplet", "quintet"], "starts_relaxed": {"by the learned potential": 36, "by DFT, until clearly higher": 4}, "in_PBE0-D3(BJ)": {"bonds_to_the_centre": [{"ligand": "CO", "count": 4, "distances_Å": {"W–C": 2.034}, "bond_order": 0.86, "relaxed_force_constant_N_per_m": 255, "ligand's_intrinsic_charge_e": -0.09}, {"ligand": "CO", "count": 1, "distances_Å": {"W–C": 2.009}, "bond_order": 0.94, "relaxed_force_constant_N_per_m": 287, "ligand's_intrinsic_charge_e": -0.08}, {"ligand": "PMe3", "count": 1, "distances_Å": {"W–P": 2.495}, "bond_order": 0.49, "relaxed_force_constant_N_per_m": 151, "ligand's_intrinsic_charge_e": 0.33}], "angles_degrees": {"C–W–C": [90, 91, 178], "C–W–P": [87, 89, 91, 178]}, "centre's_charge_e": {"intrinsic": 0.12, "Bader": 1.44}, "dipole_moment_D": 5.88, "highest_filled_level_eV": -6.38, "orbital_gap_eV": 4.94, "zero_point_energy_kJ_per_mol": 411.4, "entropy_at_298_K_J_per_mol_K": 599, "strongest_harmonic_infrared_bands_[cm⁻¹,km/mol]": [[598, 112], [970, 178], [2045, 4364], [2060, 1086], [2168, 197]], "atoms_Å": "W 0.000 0.000 0.000; C -0.018 1.209 1.635; O -0.041 1.886 2.556; C -0.031 -1.226 -1.623; O -0.061 -1.918 -2.532; C 2.002 -0.137 0.093; O 3.142 -0.210 0.144; C 0.122 1.625 -1.215; O 0.165 2.541 -1.899; C -0.201 -1.624 1.210; O -0.330 -2.535 1.888; C -3.474 -0.977 0.787; P -2.480 0.224 -0.153; C -3.177 0.084 -1.829; C -3.154 1.819 0.411; H -3.237 -1.986 0.450; H -4.542 -0.793 0.657; H -3.222 -0.905 1.846; H -2.725 0.841 -2.471; H -2.938 -0.897 -2.242; H -4.260 0.217 -1.820; H -2.900 1.971 1.460; H -4.239 1.853 0.293; H -2.703 2.625 -0.168"}}, {"species": "W(CO)4(PMe3)", "name": "tetracarbonyl(trimethylphosphine)tungsten", "formula": "C7H9O4PW", "spin": "singlet", "spins_tried": ["singlet", "triplet", "quintet"], "starts_relaxed": {"by the learned potential": 58, "by DFT, until clearly higher": 10}, "in_PBE0-D3(BJ)": {"bonds_to_the_centre": [{"ligand": "CO", "count": 2, "distances_Å": {"W–C": 2.025}, "bond_order": 0.9, "relaxed_force_constant_N_per_m": 253, "ligand's_intrinsic_charge_e": -0.12}, {"ligand": "CO", "count": 1, "distances_Å": {"W–C": 1.915}, "bond_order": 1.36, "relaxed_force_constant_N_per_m": 403, "ligand's_intrinsic_charge_e": -0.12}, {"ligand": "CO", "count": 1, "distances_Å": {"W–C": 1.996}, "bond_order": 1.0, "relaxed_force_constant_N_per_m": 290, "ligand's_intrinsic_charge_e": -0.1}, {"ligand": "PMe3", "count": 1, "distances_Å": {"W–P": 2.49}, "bond_order": 0.5, "relaxed_force_constant_N_per_m": 140, "ligand's_intrinsic_charge_e": 0.3}], "angles_degrees": {"C–W–C": [89, 90, 177], "C–W–P": [90, 92, 178]}, "centre's_charge_e": {"intrinsic": 0.15, "Bader": 1.35}, "dipole_moment_D": 7.08, "highest_filled_level_eV": -6.04, "orbital_gap_eV": 3.32, "zero_point_energy_kJ_per_mol": 389.1, "entropy_at_298_K_J_per_mol_K": 555, "strongest_harmonic_infrared_bands_[cm⁻¹,km/mol]": [[969, 189], [1990, 1096], [2024, 2381], [2043, 953], [2133, 316]], "atoms_Å": "W 0.000 0.000 0.000; C 1.066 -1.195 1.240; O 1.614 -1.892 1.965; C -1.603 -0.766 0.714; O -2.572 -1.209 1.165; C 0.036 -1.417 -1.405; O 0.028 -2.245 -2.199; C -1.147 1.163 -1.197; O -1.847 1.797 -1.845; C 0.111 1.215 3.446; P 0.012 1.796 1.724; C 1.357 3.030 1.647; C -1.478 2.841 1.753; H 0.063 2.048 4.149; H 1.042 0.667 3.594; H -0.717 0.532 3.637; H 2.321 2.528 1.741; H 1.328 3.545 0.685; H 1.260 3.766 2.447; H -1.431 3.576 2.559; H -1.583 3.355 0.798; H -2.353 2.205 1.894"}}, {"species": "CO", "name": "carbon monoxide", "formula": "CO", "smiles": "[C-]#[O+]", "spin": "singlet"}], "run_times": ["search over shapes, conformers and spins, with the learned potential OrbMol-v2, 3 runs (2 to 24 atoms): 11 to 448 s each on 4 vCPUs (AMD EPYC, Intel Xeon).", "PBE0-D3(BJ) relaxations and vibrations, in the DFT code, 2 runs (22 to 24 atoms): 1,855 to 2,844 s each on 16 vCPUs (AMD EPYC).", "single points in four functionals, with PBE0's charges and bond orders, in the DFT code, 2 runs (22 to 24 atoms): 221 to 543 s each on 16 vCPUs (AMD EPYC).", "PBE0-D3(BJ) relaxations and vibrations, in the DFT code (2 atoms): 6 s on 4 vCPUs (AMD EPYC).", "single points in four functionals, with PBE0's charges and bond orders, in the DFT code (2 atoms): 9 s on 4 vCPUs (AMD EPYC).", "PBE0 single points without and with spin–orbit coupling, in the DFT code, 2 runs (22 to 24 atoms): 50 to 57 s each on 8 vCPUs (AMD EPYC, Intel Xeon).", "CCSD(T) in a triple-zeta basis, and MP2 in a quadruple-zeta one, in the DFT code, 2 runs (22 to 24 atoms): 59 to 95 s each on one H200.", "PBE0 single points without and with spin–orbit coupling, in the DFT code (2 atoms): 3 s on 4 vCPUs (AMD EPYC).", "CCSD(T) in a triple-zeta basis, and MP2 in a quadruple-zeta one, in the DFT code (2 atoms): 3 s on 4 vCPUs (AMD EPYC).", "PBE0-D3(BJ) single points of the two unrelaxed fragments, in the DFT code (22 atoms): 94 s on 8 vCPUs (AMD EPYC)."]}